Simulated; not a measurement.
{"formula": "Sc2Rh5In", "space_group": "Pbam", "property": "Bader charges", "method": {"name": "r²SCAN, with Bader's analysis of the density", "program": "our DFT code", "known_error": "In our tests on over 100 crystals, our DFT code's and VASP's mean charges of an element differed by 0.01 e in the median, and by about 0.3 e at most, in perchlorates, where our DFT code's match a calculation with all the electrons."}, "notes": ["Sites are numbered by element in the order of the structure's list, and are given only where an element's atoms differ by 0.05 e or more.", "A Bader charge is not an oxidation state: in a salt it's usually smaller, and in an alloy it also counts how the atoms share the space.", "Our own script averages the atoms' charges, and gives any maximum of the density on a bond between two like atoms of a non-metal or metalloid to those atoms.", "Electrons between the atoms, as in an electride, count as an atom's unless the density has a maximum there."], "values": {"mean_charges_e": {"Sc": 1.59, "Rh": -0.71, "In": 0.39}, "charges_of_unlike_sites_e": {"Rh1": -0.72, "Rh2": -0.79, "Rh3": -0.64}, "mean_basin_volumes_Å3": {"Sc": 9.6, "Rh": 18.0, "In": 15.8}}, "structure": {"cell": {"a": 5.506, "b": 10.973, "c": 4.133}, "sites": [["Sc", "4g", 0.1937, 0.1386, 0], ["Rh", "2b", 0, 0, 0.5], ["Rh", "4g", 0.2097, 0.3819, 0], ["Rh", "4h", 0.0528, 0.7556, 0.5], ["In", "2d", 0, 0.5, 0.5]], "relaxed_in": "r²SCAN", "starting_structure": "a calculated one from the Alexandria database"}, "ground_state": {"method": "r²SCAN", "program": "our DFT code", "energy_above_hull_meV_per_atom": 50, "magnetic_order": "none"}, "run_times": {"this_property": ["Our DFT code, r²SCAN single point with Bader charges (16 atoms, 378 k-points): 19 s on 16 vCPUs (Intel Xeon)."]}}